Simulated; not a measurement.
{"step": "SiBr2I* → SiBrI* + Br*", "face": "HfSi(210)", "about": "Part of a network of reactions for the thermal atomic layer deposition of HfSi on itself. The slab was cut from the crystal at rev-vdW-DF2's lattice (a = 6.878, b = 3.778, c = 5.234 Å), and is 6.0 Å thick, with its lowest 42% of atoms held and Si outermost. In rev-vdW-DF2 it had the lowest surface energy of 39 endings of 9 low-index faces that aren't polar, each in its smallest cell, at chemical potentials midway between those of the film's equilibria with its two neighbouring solids. In rev-vdW-DF2's tests of this slab with Cl, CO and an adatom, a finer k-mesh than the energies' moved an energy of adsorption by up to 0.004 eV (0.2%), a wider cell (where the site was the same) by 0.009 eV (0.5%), and more held layers by 0.07 eV (4.1%), where the percentages are of those energies' mean size.", "method": "Plane-wave PAW DFT in our DFT code. rev-vdW-DF2 made the structures and vibrations, from starts that learned potentials proposed, and r²SCAN+rVV10, optB88-vdW and RPBE are single points on those structures. optB88-vdW is close kin to rev-vdW-DF2, so their agreement shows little, and RPBE has no dispersion, so it binds large fragments too weakly. A star marks what is adsorbed. Each fragment is alone in its cell on a clean face, where a film that grows is crowded and rough. Energies are electronic, with no zero-point energy unless they say so. The slab is Hf24Si24, with its lowest 20 atoms held, in a cell of 1.07 nm² by 22.5 Å, with a dipole correction. Its k-mesh is 2×2 shifted for structures and 3×3 for energies, which are extrapolated from a Gaussian smearing of 0.2 eV. Each energy had a search for lower electronic states. rev-vdW-DF2's also tested for a magnet, and the other methods have spin only where it found one. Wavenumbers are with the slab held still, so by the reduced mass the stretch of a bond to one of its atoms is too low, by up to about half where that atom is much the lighter. Reactants and products are each at their lowest found, and apart, from runs that aren't among those timed here. Atoms count as bonded within 1.22 times the sum of their covalent radii plus 0.1 Å, and hollows of different stacking aren't told apart.", "search": "The learned potential PET-MAD began 18 scans and 40 guesses with the bonds half made, and refined the lowest, which it also tried at 24 other places. Another learned potential climbed from 32 copies of the lowest tops. DFT tried 4 of the lowest paths, and a lower one may exist. Moves between sites and conformers are taken to be faster than the step. One calculator jumped between all these structures, which is the likely cause of any warning on its trajectory's energy.", "known_errors": ["Against 15 barriers of small molecules on Ru, Rh, Ir and NiAl, derived from measurements (three are those of functionals that match molecular beams, one of them RPBE), the mean absolute error was 0.41 eV (46% of the mean size) in rev-vdW-DF2, 0.50 (55%) in r²SCAN+rVV10, 0.35 (39%) in optB88-vdW and 0.16 (18%) in RPBE. On average rev-vdW-DF2 put the 7 from the gas 0.56 eV (77%) too low, the 5 splittings on the surface 0.29 eV (31%) too low and the 3 recombinations 0.28 eV (22%) too high. In rev-vdW-DF2, 29 differences between them of over 0.2 eV (0.87 on average) were 58% off, and 86% had the right sign. So rev-vdW-DF2 missed our pass mark (0.2 eV and 25%, with differences under 50% off and 85% right in sign). RPBE met it. Trends between faces are barely tested. No measured case had a halogen, a precursor or a large ligand, or was on Mo or a silicide.", "A random 162 steps were searched again on PET-MAD alone, about three times as hard and from another seed. In rev-vdW-DF2 its top was over 0.1 eV lower (about 14% of a typical barrier) in 24, and that much higher in 11. Only 10 of the lower ones were converged saddles that lead to the products, and those were at most 0.5 eV lower.", "As a test of the program alone, VASP made r²SCAN+rVV10 single points on the same structures for 1099 steps of smaller fragments without spin. Its barriers differed from our DFT code's by a mean 0.004 eV (0.6% of their mean size), and by at most 0.03."], "outcome": "The top is a saddle that was converged on DFT's forces, with a negative curvature along its mode. DFT relaxations from its two sides gave the structures before and after it. Those could stop at 0.05 eV/Å, so either may be a shelf and no true minimum.", "top_above_the_reactants_eV": {"rev-vdW-DF2": 0.07, "r²SCAN+rVV10": 0.1, "optB88-vdW": 0.06, "RPBE": 0.08, "range": "0.04 eV, of values near zero (0.04 eV without RPBE)"}, "reaction_energy_eV": {"rev-vdW-DF2": -0.43, "r²SCAN+rVV10": -0.41, "optB88-vdW": -0.44, "RPBE": -0.36, "range": "0.08 eV, 20% of their mean size (0.03 eV without RPBE)", "signs": "agree"}, "rates": {"about": "By transition-state theory, at kT/h over the highest in free energy of the top and the two sides, with no tunnelling, diffusion or count of equivalent paths. Where two fragments meet, a constant is per site, and is to be multiplied by both coverages. The adsorbate's atoms vibrate harmonically on a rigid slab, with imaginary modes and those under 50 cm⁻¹ raised to that, which understates the entropy of what is loosely bound.", "°C": [200, 300, 400], "forward": {"rev-vdW-DF2_zero_point_change_to_the_top_eV": -0.01, "rev-vdW-DF2_prefactor_over_the_top_at_300_°C_per_s": "3.5e+12", "log10_rate_constant_per_s": {"rev-vdW-DF2": [11.8, 12.0, 12.1], "r²SCAN+rVV10": [11.5, 11.7, 11.8], "optB88-vdW": [12.0, 12.1, 12.2], "RPBE": [11.8, 11.9, 12.0], "range": [0.5, 0.4, 0.4], "range_without_RPBE": [0.5, 0.4, 0.4]}}, "backward": {"rev-vdW-DF2_zero_point_change_to_the_top_eV": 0.0, "rev-vdW-DF2_prefactor_over_the_top_at_300_°C_per_s": "1.7e+12", "log10_rate_constant_per_s": {"rev-vdW-DF2": [6.8, 7.8, 8.4], "r²SCAN+rVV10": [6.7, 7.7, 8.4], "optB88-vdW": [6.9, 7.8, 8.5], "RPBE": [7.6, 8.4, 8.9], "range": [0.9, 0.7, 0.5], "range_without_RPBE": [0.2, 0.1, 0.1]}}}, "in_rev-vdW-DF2": {"apart": {"SiBr2I*": "Br to 1 Hf; Si to 1 Hf; I to 1 Hf", "Br*": "Br to 1 Hf", "SiBrI*": "Br to 1 Hf; Si to 2 Hf; I to 1 Hf"}, "along_the_path": {"before": {"eV_against_the_top_on_the_structures_mesh": -0.07, "parting_Si2–Br3_Å": 2.52, "bonded": "Si to 1 Hf; Br to 1 Hf; I to 1 Hf"}, "top": {"eV_against_the_top_on_the_structures_mesh": 0.0, "parting_Si2–Br3_Å": 2.98, "bonded": "Si to 1 Hf; Br to 1 Hf; I to 1 Hf"}, "after": {"eV_against_the_top_on_the_structures_mesh": -0.21, "parting_Si2–Br3_Å": 4.45, "bonded": "Si to 2 Hf and 1 Si; Br to 1 Hf; I to 1 Hf"}}, "at_the_top": {"bonds_to_the_slab_Å": {"Si2–Hf(s)": [2.59], "Br3–Hf(s)": [2.64], "I4–Hf(s)": [2.96]}, "own_bonds_Å": {"Br1–Si2": 2.27, "Si2–I4": 2.65}, "bader_charge_e": -0.86, "bader_charges_e": {"Br1": -0.63, "Si2": 0.76, "Br3": -0.57, "I4": -0.42}, "work_function_eV": {"clean": 4.4, "with_it": 4.88}, "d_band_centre_of_the_bonded_atoms_when_clean_eV": 1.4, "largest_move_of_a_slab_atom_Å": 0.24, "wavenumbers_cm-1": "68i 27 29 43 59 73 91 96 117 161 260 401", "structure_Å": "Br1 0.00 0.00 3.42; Si2 -1.29 -0.69 1.68; Br3 -1.66 -3.56 2.40; I4 -3.72 -0.12 2.58; Hf(s) -0.88 -0.76 -0.88; Hf(s) -1.53 -4.01 -0.20; Hf(s) -3.90 0.60 -0.29"}}, "run_times": ["a search for a fragment's poses with the learned potential PET-MAD (52 atoms): 271 s on 16 vCPUs (AMD EPYC).", "a search for a step's saddles with the learned potential PET-MAD (52 atoms): 315 s on 16 vCPUs (AMD EPYC).", "rev-vdW-DF2 search for a saddle and its ends in our DFT code, with the learned potential PET-MAD choosing the steps, 2 runs (52 atoms): 299 to 576 s each on 16 vCPUs (AMD EPYC, Intel Xeon).", "rev-vdW-DF2 relaxation of a slab in our DFT code (48 atoms): 69 s on 16 vCPUs (Intel Xeon).", "rev-vdW-DF2 single point on a slab in our DFT code, with a search for lower electronic states, 3 runs (48 to 52 atoms): 25 to 248 s each on 16 vCPUs (AMD EPYC, Intel Xeon).", "r²SCAN+rVV10 single point on a slab in our DFT code, with a search for lower electronic states, 2 runs (48 to 52 atoms): 90 to 91 s each on 16 vCPUs (AMD EPYC).", "optB88-vdW single point on a slab in our DFT code, with a search for lower electronic states, 2 runs (48 to 52 atoms): 50 to 79 s each on 16 vCPUs (AMD EPYC, Intel Xeon).", "RPBE single point on a slab in our DFT code, with a search for lower electronic states, 2 runs (48 to 52 atoms): 24 to 31 s each on 16 vCPUs (AMD EPYC, Intel Xeon).", "searches for saddles and their ends with a learned potential, and not DFT (52 atoms): 22 s on one shared H100.", "rev-vdW-DF2 force constants of an adsorbate by finite differences in our DFT code (52 atoms): 273 s on 16 vCPUs (AMD EPYC)."]}